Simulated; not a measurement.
{"formula": "ZnGeO3", "space_group": "R-3", "property": "point defect", "of": {"defect": "Er on Zn's site"}, "method": {"name": "HSE06 supercell at one k-point, with the atoms held where r²SCAN left them after a search in PBEsol, and corrected for its size, with the 4f electrons of Er held in the core, as many as Er³⁺ has", "program": "VASP 6.6.1, with our DFT code for the band gap and the permittivities, and pydefect 0.10.1 for the correction", "known_error": "This sort of defect wasn't checked systematically, but donors' levels deeper than 0.1 eV were 0.3 eV from measured ones on average, and anion vacancies' 0.5 eV; any level at which the 4f shell of Er gains or loses an electron is missing, and so is any charge that needs one."}, "notes": ["Charges from +1 to −1 were calculated, in a supercell of 80 atoms whose images lie 9.9 Å apart. There, at one mean-value k-point, away from Γ, VASP relaxed nine defect structures with PBEsol, and then, with r²SCAN, the best at each charge that the defect held. A relaxation stops, often at its first step in the second functional, once it is predicted to gain under 4 meV more in the first or 8 meV in the second, and that gain is counted. One that runs out of steps may have up to 50 meV left. The size correction (after Kumagai and Oba) uses a static permittivity of 11.9 to 18.6 by axis.", "The remaining notes are on the crystal's structure and ground state.", "The gap in r²SCAN is typically 20 to 30% too narrow, by our tests."], "caution": "Some of these results are doubtful; see the notes after them.", "structure": {"cell": {"a": 4.966, "c": 13.852}, "sites": [["Zn", "6c", 0, 0, 0.1326], ["Ge", "6c", 0, 0, 0.3437], ["O", "18f", 0.015, 0.3765, 0.9237]], "relaxed_in": "r²SCAN", "starting_structure": "a calculated one from the Materials Project"}, "values": {"stable_charges": null, "transition_levels": null}, "ground_state": {"method": "r²SCAN", "program": "our DFT code", "energy_above_hull_meV_per_atom": 16, "magnetic_order": "none"}, "notes_on_the_results": {"notes": ["VASP then ran HSE06 on two of the defect's structures and on the perfect cell, with the atoms held. Those are the states that were stable in r²SCAN or might become so, and the hybrid hasn't tested any other charge. The valence-band top is the perfect cell's highest level, moved by r²SCAN's step from its k-point to the true top, and the gap of 4.4 eV is HSE06's by our DFT code.", "Its levels in HSE06 aren't settled, since not every run finished soundly.", "Counting from the valence-band top, the study from r²SCAN's energies, in the same gap, has (+1/0) shallow, about 0.019 eV from the conduction-band bottom by a hydrogen-like model.", "These further numbers aren't settled. HSE06 has only a state at a charge of +1, and so no level.", "The remaining notes are on the crystal's structure and ground state.", "Learned potentials relaxed some other structures of this formula and put them higher, and DFT didn't calculate them, so one may still be lower."]}, "run_times": {"this_property": ["Our DFT code, r²SCAN single point (10 atoms, 98 k-points): 5 s on 4 vCPUs (Intel Xeon 6975P-C).", "Our DFT code, HSE06 single point with band energies (10 atoms, 4×4×4 k-mesh, bands at 1 k-point): 23 s on 16 vCPUs (AMD EPYC).", "Our DFT code, r²SCAN single point with band energies (10 atoms, 6×6×6 k-mesh, bands at 4 k-points): 7 s on 4 vCPUs (Intel Xeon Platinum 8175M).", "Our DFT code, r²SCAN DFPT Γ-point phonons, permittivity and Born charges with their ground state (10 atoms, 98 k-points, further k-points of its own for the field's response): 24 s on 4 vCPUs (AMD EPYC).", "pydefect, finite-size charge corrections, 12 runs: 2 to 4 s each on 4 vCPUs (AMD EPYC), summing to 34 s.", "Its runs, timed or not, include those on the perfect crystal, and the semilocal search for the defect's structures."]}}